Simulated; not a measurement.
{"series": "Guests put into the same voids of amorphous Ru₇₀Ta₃₀, in which only the guest changes", "guest": "P", "host": "amorphous Ru₇₀Ta₃₀", "what": "One extra P atom, put in turn into each cell's roomiest void and the roomiest that lies 4.5 Å or more from that, and the lowest way that was found out of the place in which it comes to rest. That can be the site of a host atom, which it has pushed away. These are single hops, often uphill or with neighbours moving too, and not a path across the film.", "method": "Plane-wave PAW DFT in our DFT code, in neutral cells at the host's own lattice, with a Gaussian smearing of 0.1 eV and no vibrational terms. r²SCAN relaxed the atoms to about 0.025 eV/Å, and ran climbing-image elastic bands to 0.06, at the one k-point (¼, ¼, ¼) and without the program's default test that a top has only one unstable direction. Its energies are single points with a search for lower electronic states, on a shifted 2×2×2 mesh, with a smooth cutoff centred on 510 eV, and are extrapolated to no smearing. PBEsol and RPBE have the same structures, scaled to the host's volume in that functional, with no relaxation or search of their own, so a very low barrier can come out negative. They start from r²SCAN's state, or for a foreign guest from V to Ni afresh, with a moment on it.", "search": "The learned potential PET-MAD-S 1.6 let the guest fall, up to six times, to any lower state that it found within 2 Å or behind a barrier under 0.3 eV. It then pulled it in up to 16 directions until it rested in a well 2 Å or more away, and relaxed up to six of those paths. r²SCAN ran up to four of the lowest. From r²SCAN's start, another learned potential then made bands to up to 32 points around the guest, and r²SCAN ran up to three of the lowest. Where r²SCAN met a lower start, both searches proposed again from there, for up to six rounds in all. r²SCAN's lowest band from the last start that moves the guest 1.8 Å or more is given, with any that ends in a well preferred.", "definitions": "The solution energy is the cell's with the guest, less the host's and that of an atom of the guest's element. Where the host relaxed to a lower state once the guest was taken out, that state is the reference (host_settled_by_eV). The barrier is the path's top over its start, and the top over the element is the sum of those two. Any settling of the glass along the path counts in its top and end. An element's reference is its crystal, relaxed in each functional: black P, which swells by over 30% in RPBE. A rate is (kT/h) exp(−barrier/kT), with that prefactor assumed, for a guest that is already at the start. It ignores the hop back, and so is no rate of diffusion. Neighbours lie within 0.45 Å of the sum of the two covalent radii. Charges and volumes are Bader's, and are null where the program warned of unstable basins at or beside the guest, and for Be, whose charges proved erratic. Moments are Hirshfeld's, and in a host that is otherwise no magnet a small one on the cell alone may be an artefact. atoms_near lists those within 3.6 Å of the guest, by their x, y and z from it in Å. band is at the one k-point, and gives each image's distance of the guest from its start in Å, and its energy in eV. Of the other bands, an unfinished one was usually stopped as too high, so its top is no saddle, and one to no well ends under 0.05 eV below its top. band's_warnings are the program's own codes. estimated_change_at_a_relaxed_volume_eV comes from the pressures and the bulk modulus, and isn't included in any value.", "lab_check": "This missed its check. In 16 scored cases in glasses of metals alone, the main method's mean barrier was on average 48% from the measured activation energy of diffusion (Hahn et al., 1987; Dörner and Mehrer, 1991; Sharma et al., 1994; Faupel et al., 2003; Rigoni et al., 2024), and too low in all, where our mark was 20%. So these single hops' barriers and rates shouldn't be taken for those of long-range diffusion. Changes between guests in one glass were off by a mean of 0.18 eV, or 65% of their measured size, and 8 of the 8 over 0.3 eV had the right sign. Ag's mean barrier in CuZr was 32% over a doubtful measurement that we had set aside beforehand. No solution energy was checked.", "known_errors": "Sites differ, so in nitrides and carbides a case's mean solution energy has a standard error of about 0.24 eV (34% of its typical size), and its mean barrier one of 0.23 eV (18%). In other hosts those are 0.16 eV (26%) and 0.18 eV (16%). A missed path leaves a barrier too high, and a missed site leaves a solution energy too high and usually its barrier too low. A settling of the glass that no run exposed counts as binding, and leaves a solution energy too low. The later rounds of the search lowered the first round's top by over 0.1 eV in 161 of 791 voids. In 5% of hops the motion across the top is chiefly the host's, so the barrier of the guest's own step may differ. In 15 cases, a search twice as hard from another seed moved 90 solution energies by a mean of 0.24 eV (31% of their mean size): 22 down and 14 up by over 0.1 eV, and at worst by 2.0. It moved 88 barriers by a mean of 0.29 eV (22% of their mean size): 22 down and 24 up by over 0.1 eV, and at worst by 2.5. It moved those 15 cases' mean barriers by a mean of 0.16 eV (12% of their mean size). Going from the one k-point to the mesh moved 1309 barriers of voids and vacancies by a mean of 0.05 eV (5% of their mean size), and a 3×3×3 mesh then moved 16 voids' barriers by a mean of 0.02 eV (1% of their mean size). VASP's r²SCAN, on the same structures, differed from 23 barriers by a mean of 0.005 eV (0.5% of their mean size). The test of a top's order left 13 voids' barriers unchanged, 12 of them in metallic glasses. Three more, in trial cells of nitrides, gave no comparison, as the repeat found a lower start. No larger cell was tried.", "the_host": {"cells": "3 periodic cells with no surface, chosen from four or five for a low energy and no strong Bragg peak, though so small a cell can be partly ordered or demixed. Learned potentials quenched them from the melt (NEP89, under 1 GPa, at about 100 K/ps; PET-MAD-S 1.6 at about 60 K/ps). The learned PET-MAD-S 1.6 annealed each briefly and kept whichever of 460 or more local disturbances, swaps of unlike atoms among them, lowered it, and r²SCAN relaxed it to about zero stress. Such a glass can still settle further, and a deposited film can be more porous, less pure or crystalline.", "atoms_in_a_cell": {"Ru": 70, "Ta": 30}, "in_r²SCAN_without_spin": {"density_g_cm3": 13.65, "one_cell's_rough_bulk_modulus_GPa": 280, "states_at_the_Fermi_level_per_eV_and_atom": 0.82, "mean_Bader_charges_e": {"Ru": -0.55, "Ta": 1.28}}}, "over_the_voids": {"solution_energy_eV": {"count": 6, "mean": {"r²SCAN": -1.66, "PBEsol": -1.81, "RPBE": -1.49}, "r²SCAN's_range": [-2.67, -0.95], "r²SCAN's_standard_error": 0.26, "methods'_agreement_beyond_0.05_eV": {"on_each_member's_sign": {"agree": 6, "disagree": 0}, "on_each_pair's_order": {"agree": 15, "disagree": 0}}}, "barrier_eV": {"count": 6, "mean": {"PBEsol": 1.16, "RPBE": 1.07}, "r²SCAN's_range": [0.39, 1.91], "r²SCAN's_standard_error": 0.27, "methods'_agreement_beyond_0.05_eV": {"on_each_member's_sign": {"agree": 6, "disagree": 0}, "on_each_pair's_order": {"agree": 14, "disagree": 0, "too_close_to_tell": 1}}}, "top_over_the_element_eV": {"count": 6, "mean": {"PBEsol": -0.65, "RPBE": -0.42}, "r²SCAN's_range": [-0.18], "r²SCAN's_standard_error": 0.13, "methods'_agreement_beyond_0.05_eV": {"on_each_member's_sign": {"agree": 6, "disagree": 0}, "on_each_pair's_order": {"agree": 12, "disagree": 0, "too_close_to_tell": 3}}}}, "voids": [{"cell": 1, "solution_energy_eV": {"r²SCAN": -1.14, "PBEsol": -1.27, "RPBE": -1.06}, "barrier_eV": {"r²SCAN": 0.39, "PBEsol": 0.49, "RPBE": 0.39}, "top_over_the_element_eV": {"r²SCAN": -0.75, "PBEsol": -0.78, "RPBE": -0.66}, "end_over_start_eV": {"r²SCAN": 0.21, "PBEsol": 0.27, "RPBE": 0.19}, "log10_of_the_hop's_rate_per_s": {"100 °C": {"r²SCAN": 7.7, "PBEsol": 6.3, "RPBE": 7.6, "spread": 1.4}, "400 °C": {"r²SCAN": 10.2, "PBEsol": 9.5, "RPBE": 10.2, "spread": 0.7}}, "in_r²SCAN": {"start's_distance_from_the_void_Å": 2.3, "at_the_start": {"neighbours": {"Ru": {"count": 7, "shortest_Å": 2.23, "mean_Å": 2.33}}, "charge_e": -0.16, "volume_Å³": 11.2, "moment_μB": 0.0, "atoms_near": "Ru 1.37 -0.03 1.76; Ru -1.02 -1.81 -0.84; Ru -2.06 0.76 -0.63; Ru 0.60 2.18 0.33; Ru 1.31 0.53 -1.85; Ru -1.58 -0.60 1.79; Ru 1.84 -1.63 -0.24; Ta -0.79 -0.13 -3.14; Ta 3.11 1.09 -0.05; Ta -0.48 1.63 2.87; Ta -0.27 -2.91 1.65; Ta -0.74 2.81 -2.02"}, "host_atoms_displaced_over_1_Å_at_the_start": {"Ru": 3}, "rise_in_the_cell's_pressure_on_insertion_GPa": 2.2, "estimated_change_at_a_relaxed_volume_eV": {"solution_energy": -0.09, "barrier": 0.0}, "at_the_top": {"neighbours": {"Ru": {"count": 5, "shortest_Å": 2.16, "mean_Å": 2.31}, "Ta": {"count": 3, "shortest_Å": 2.56, "mean_Å": 2.78}}, "charge_e": -0.38, "volume_Å³": 12.4, "moment_μB": 0.0, "cell's_moment_μB": 0.8}, "moving_most_across_the_top": "the guest", "at_the_end": {"neighbours": {"Ru": {"count": 5, "shortest_Å": 2.19, "mean_Å": 2.32}, "Ta": {"count": 3, "shortest_Å": 2.58, "mean_Å": 2.7}}, "charge_e": -0.43, "volume_Å³": 12.4, "moment_μB": 0.0}, "jump_Å": 2.46, "neighbours_left_behind": 4, "other_atoms_that_moved_over_1_Å": [], "band": [[0.0, 0.0], [0.2, 0.01], [0.6, 0.02], [0.8, 0.09], [1.4, 0.44], [1.8], [2.1, 0.39], [2.3, 0.35], [2.5, 0.2]], "other_bands'_tops_eV": ["0.52", "1.38 (unfinished)", "1.62 (unfinished)"], "moved_with_spin": false, "rise_in_the_cell's_pressure_from_start_to_top_GPa": 0.01}}, {"cell": 1, "solution_energy_eV": {"r²SCAN": -0.95, "PBEsol": -1.05, "RPBE": -0.81}, "barrier_eV": {"r²SCAN": 0.57, "PBEsol": 0.57, "RPBE": 0.55}, "top_over_the_element_eV": {"r²SCAN": -0.38, "PBEsol": -0.48, "RPBE": -0.26}, "end_over_start_eV": {"r²SCAN": -0.33, "PBEsol": -0.33, "RPBE": -0.31}, "log10_of_the_hop's_rate_per_s": {"100 °C": {"r²SCAN": 5.2, "PBEsol": 5.2, "RPBE": 5.4, "spread": 0.2}, "400 °C": {"r²SCAN": 8.9, "PBEsol": 8.9, "RPBE": 9.0, "spread": 0.1}}, "in_r²SCAN": {"start's_distance_from_the_void_Å": 0.8, "at_the_start": {"neighbours": {"Ru": {"count": 7, "shortest_Å": 2.19, "mean_Å": 2.37}, "Ta": {"count": 2, "shortest_Å": 2.89, "mean_Å": 2.9}}, "charge_e": -0.29, "volume_Å³": 11.7, "moment_μB": 0.0, "atoms_near": "Ru -0.54 2.08 -0.42; Ru 0.01 -0.99 1.99; Ru -0.93 -1.96 -0.61; Ru 1.29 0.44 -1.86; Ru 1.85 1.34 0.86; Ru 2.15 -1.23 0.37; Ru -1.71 0.25 -2.03; Ta -0.33 1.74 2.28; Ta -2.76 0.79 0.45; Ta 0.39 -1.70 -2.88; Ta 0.28 -3.42 1.08"}, "host_atoms_displaced_over_1_Å_at_the_start": {}, "rise_in_the_cell's_pressure_on_insertion_GPa": 2.22, "estimated_change_at_a_relaxed_volume_eV": {"solution_energy": -0.09, "barrier": 0.01}, "at_the_top": {"neighbours": {"Ru": {"count": 6, "shortest_Å": 2.23, "mean_Å": 2.48}, "Ta": {"count": 3, "shortest_Å": 2.67, "mean_Å": 2.79}}, "charge_e": -0.43, "volume_Å³": 13.0, "moment_μB": 0.0, "atoms_near": "Ru 1.76 -1.09 -0.81; Ru -0.52 1.56 1.52; Ru -1.46 -0.99 -1.41; Ru 0.21 -1.30 2.07; Ta -2.36 -0.45 1.15; Ru 2.25 0.30 1.65; Ta 2.11 1.76 -0.73; Ta 0.26 0.71 -2.76; Ru -2.23 1.69 -0.77; Ru -0.55 -2.97 0.07; Ru -0.10 3.07 -0.65"}, "moving_most_across_the_top": "the guest", "at_the_end": {"neighbours": {"Ru": {"count": 7, "shortest_Å": 2.2, "mean_Å": 2.4}, "Ta": {"count": 2, "shortest_Å": 2.63, "mean_Å": 2.82}}, "charge_e": -0.33, "volume_Å³": 11.9, "moment_μB": 0.0}, "jump_Å": 3.54, "neighbours_left_behind": 6, "other_atoms_that_moved_over_1_Å": [], "band": [[0.0, 0.0], [0.2, 0.37], [0.5, 0.38], [0.8, 0.23], [1.4, 0.47], [2.0, 0.29], [2.2, 0.25], [2.7, 0.37], [3.1, 0.22], [3.4, -0.1], [3.5, -0.25]], "other_bands'_tops_eV": ["0.47", "0.47", "0.64 (unfinished)", "1.03 (unfinished)", "1.45 (unfinished)", "1.32 (unfinished)"], "moved_with_spin": false, "rise_in_the_cell's_pressure_from_start_to_top_GPa": -0.16}}, {"cell": 2, "solution_energy_eV": {"r²SCAN": -2.14, "PBEsol": -2.34}, "barrier_eV": {"r²SCAN": 1.91, "PBEsol": 1.96, "RPBE": 1.78}, "top_over_the_element_eV": {"r²SCAN": -0.23, "PBEsol": -0.38, "RPBE": -0.15}, "end_over_start_eV": {"r²SCAN": 1.74, "PBEsol": 1.77, "RPBE": 1.63}, "log10_of_the_hop's_rate_per_s": {"100 °C": {"r²SCAN": -12.9, "PBEsol": -13.6, "RPBE": -11.2, "spread": 2.4}, "400 °C": {"r²SCAN": -1.2, "PBEsol": -1.5, "RPBE": -0.2, "spread": 1.3}}, "in_r²SCAN": {"start's_distance_from_the_void_Å": 0.4, "at_the_start": {"neighbours": {"Ru": {"count": 5, "shortest_Å": 2.29, "mean_Å": 2.44}, "Ta": {"count": 4, "shortest_Å": 2.46, "mean_Å": 2.67}}, "charge_e": -0.82, "volume_Å³": 13.6, "moment_μB": 0.0}, "host_atoms_displaced_over_1_Å_at_the_start": {}, "rise_in_the_cell's_pressure_on_insertion_GPa": 1.59, "estimated_change_at_a_relaxed_volume_eV": {"solution_energy": -0.04, "barrier": -0.05}, "at_the_top": {"neighbours": {"Ru": {"count": 4, "shortest_Å": 2.34, "mean_Å": 2.49}, "Ta": {"count": 4, "shortest_Å": 2.44, "mean_Å": 2.62}}, "charge_e": -0.91, "volume_Å³": 15.1, "moment_μB": 0.0}, "moving_most_across_the_top": "the guest", "at_the_end": {"neighbours": {"Ru": {"count": 5, "shortest_Å": 2.3, "mean_Å": 2.5}, "Ta": {"count": 4, "shortest_Å": 2.61, "mean_Å": 2.73}}, "charge_e": -0.7, "volume_Å³": 14.7, "moment_μB": 0.0}, "jump_Å": 2.27, "neighbours_left_behind": 4, "other_atoms_that_moved_over_1_Å": ["Ru 2.2"], "band": [[0.0, 0.0], [0.1, 0.54], [0.1, 1.58], [0.2, 1.6], [1.0, 1.91], [1.8, 1.78], [2.3, 1.72]], "other_bands'_tops_eV": ["2.23", "2.55", "2.17 (unfinished)", "2.23 (unfinished)", "2.75 (unfinished)"], "proposed_paths_that_gave_no_band": 1, "moved_with_spin": false, "rise_in_the_cell's_pressure_from_start_to_top_GPa": 0.74}}, {"cell": 2, "solution_energy_eV": {"r²SCAN": -1.68, "PBEsol": -1.77, "RPBE": -1.5}, "barrier_eV": {"r²SCAN": 1.5, "PBEsol": 1.51, "RPBE": 1.44}, "top_over_the_element_eV": {"r²SCAN": -0.18, "PBEsol": -0.26, "RPBE": -0.07}, "end_over_start_eV": {"r²SCAN": 0.09, "PBEsol": -0.12, "RPBE": 0.11}, "log10_of_the_hop's_rate_per_s": {"100 °C": {"r²SCAN": -7.3, "PBEsol": -7.5, "RPBE": -6.5, "spread": 1.0}, "400 °C": {"r²SCAN": 2.0, "PBEsol": 1.8, "RPBE": 2.4, "spread": 0.6}}, "in_r²SCAN": {"start's_distance_from_the_void_Å": 0.4, "at_the_start": {"neighbours": {"Ru": {"count": 8, "shortest_Å": 2.26, "mean_Å": 2.41}, "Ta": {"count": 1, "shortest_Å": 2.77, "mean_Å": 2.77}}, "charge_e": -0.29, "volume_Å³": 11.4, "moment_μB": 0.0}, "host_atoms_displaced_over_1_Å_at_the_start": {}, "rise_in_the_cell's_pressure_on_insertion_GPa": 2.25, "estimated_change_at_a_relaxed_volume_eV": {"solution_energy": -0.09, "barrier": 0.01}, "at_the_top": {"neighbours": {"Ru": {"count": 8, "shortest_Å": 2.24, "mean_Å": 2.54}, "Ta": {"count": 2, "shortest_Å": 2.52, "mean_Å": 2.78}}, "charge_e": -0.36, "volume_Å³": 12.3, "moment_μB": 0.0, "atoms_near": "Ru 0.08 -1.68 -1.47; Ru 2.23 0.03 0.32; Ru -0.60 1.37 -1.78; Ru 0.44 -0.25 2.30; Ta -1.84 0.95 1.43; Ru -2.46 -0.39 -0.63; Ru -1.30 -2.20 1.04; Ru 0.93 2.14 1.71; Ru 1.32 -2.44 0.93; Ta 1.91 0.32 -2.35; Ru 2.05 2.50 -0.92; Ta -0.21 3.43 -0.09"}, "moving_most_across_the_top": "Ru, 3.8 Å from the guest", "at_the_end": {"neighbours": {"Ru": {"count": 6, "shortest_Å": 2.35, "mean_Å": 2.53}, "Ta": {"count": 5, "shortest_Å": 2.69, "mean_Å": 2.9}}, "charge_e": -0.72, "volume_Å³": 14.7, "moment_μB": 0.0}, "jump_Å": 2.31, "neighbours_left_behind": 4, "other_atoms_that_moved_over_1_Å": ["Ru 2.3", "Ru 2.1", "Ru 1.2", "Ru 1.0"], "band": [[0.0, 0.0], [0.2, 0.14], [0.4, 0.34], [0.6, 1.12], [0.8, 1.45], [1.2, 1.26], [1.5, 1.07], [1.6, 0.85], [1.7, 0.73], [2.0, 0.35], [2.3, 0.13]], "other_bands'_tops_eV": ["1.55", "1.55", "1.57", "1.79 (unfinished)", "2.32 (unfinished)"], "moved_with_spin": false, "rise_in_the_cell's_pressure_from_start_to_top_GPa": -0.2}}, {"cell": 3, "solution_energy_eV": {"r²SCAN": -1.38, "PBEsol": -1.54, "RPBE": -1.23}, "barrier_eV": {"r²SCAN": 0.62, "PBEsol": 0.56, "RPBE": 0.58}, "top_over_the_element_eV": {"r²SCAN": -0.75, "PBEsol": -0.98, "RPBE": -0.66}, "end_over_start_eV": {"r²SCAN": 0.35, "PBEsol": 0.4, "RPBE": 0.34}, "log10_of_the_hop's_rate_per_s": {"100 °C": {"r²SCAN": 4.5, "PBEsol": 5.3, "RPBE": 5.1, "spread": 0.8}, "400 °C": {"r²SCAN": 8.5, "PBEsol": 8.9, "RPBE": 8.8, "spread": 0.4}}, "in_r²SCAN": {"start's_distance_from_the_void_Å": 0.4, "at_the_start": {"neighbours": {"Ru": {"count": 4, "shortest_Å": 2.29, "mean_Å": 2.39}, "Ta": {"count": 3, "shortest_Å": 2.38, "mean_Å": 2.46}}, "charge_e": -0.87, "volume_Å³": 14.1, "moment_μB": 0.0, "atoms_near": "Ru 1.86 -1.22 -0.53; Ru -0.95 -2.11 -0.35; Ta -1.02 2.08 -0.52; Ru -0.03 1.34 2.00; Ta 0.33 -1.45 1.96; Ru 1.96 1.58 0.01; Ta 0.03 -0.39 -2.51; Ru -2.95 -0.35 -0.26; Ru 2.55 0.09 2.14; Ta -2.71 0.87 1.92; Ru -2.39 0.90 -2.53"}, "host_atoms_displaced_over_1_Å_at_the_start": {}, "rise_in_the_cell's_pressure_on_insertion_GPa": 2.06, "estimated_change_at_a_relaxed_volume_eV": {"solution_energy": -0.08, "barrier": 0.0}, "at_the_top": {"neighbours": {"Ru": {"count": 6, "shortest_Å": 2.28, "mean_Å": 2.51}, "Ta": {"count": 3, "shortest_Å": 2.6, "mean_Å": 2.64}}, "charge_e": -0.71, "volume_Å³": 14.0, "moment_μB": 0.0, "atoms_near": "Ru -0.17 -1.90 -1.26; Ru 0.85 1.70 1.27; Ru -2.12 0.00 -1.10; Ta 1.58 -1.15 1.71; Ru 2.29 -0.94 -0.79; Ta -0.06 2.28 -1.28; Ru -1.54 -1.80 1.14; Ta -2.04 1.35 1.14; Ru -0.41 -0.27 2.82; Ta 0.86 -0.20 -3.19; Ru 2.89 1.82 -0.66"}, "moving_most_across_the_top": "the guest", "at_the_end": {"neighbours": {"Ru": {"count": 4, "shortest_Å": 2.23, "mean_Å": 2.26}, "Ta": {"count": 3, "shortest_Å": 2.47, "mean_Å": 2.57}}, "charge_e": -0.63, "volume_Å³": 13.1, "moment_μB": 0.0}, "jump_Å": 2.43, "neighbours_left_behind": 5, "other_atoms_that_moved_over_1_Å": ["Ru 1.1"], "band": [[0.0, 0.0], [0.3, 0.07], [0.5, 0.18], [0.8, 0.36], [1.2, 0.56], [1.6, 0.49], [1.7, 0.43], [1.8, 0.31], [2.0, 0.37], [2.4, 0.34]], "band's_warnings": ["neb_end_point"], "other_bands'_tops_eV": ["0.57", "0.57", "0.57", "0.81 (unfinished)", "0.97 (unfinished)"], "moved_with_spin": false, "rise_in_the_cell's_pressure_from_start_to_top_GPa": -0.01}}, {"cell": 3, "solution_energy_eV": {"r²SCAN": -2.67, "PBEsol": -2.89, "RPBE": -2.41}, "end_over_start_eV": {"PBEsol": 1.71, "RPBE": 1.51}, "log10_of_the_hop's_rate_per_s": {"100 °C": {"r²SCAN": -10.7, "PBEsol": -12.5, "RPBE": -9.6, "spread": 2.9}, "400 °C": {"r²SCAN": 0.1, "PBEsol": -0.9, "RPBE": 0.7, "spread": 1.6}}, "host_settled_by_eV": {"r²SCAN": 0.26}, "in_r²SCAN": {"start's_distance_from_the_void_Å": 0.6, "at_the_start": {"neighbours": {"Ru": {"count": 5, "shortest_Å": 2.35, "mean_Å": 2.41}, "Ta": {"count": 4, "shortest_Å": 2.57, "mean_Å": 2.74}}, "charge_e": -0.77, "volume_Å³": 13.8, "moment_μB": 0.0}, "host_atoms_displaced_over_1_Å_at_the_start": {"Ru": 3}, "rise_in_the_cell's_pressure_on_insertion_GPa": 1.24, "estimated_change_at_a_relaxed_volume_eV": {"solution_energy": -0.03, "barrier": -0.09}, "at_the_top": {"neighbours": {"Ru": {"count": 4, "shortest_Å": 2.25, "mean_Å": 2.3}, "Ta": {"count": 2, "shortest_Å": 2.5, "mean_Å": 2.75}}, "charge_e": -0.46, "volume_Å³": 14.7, "moment_μB": 0.0}, "moving_most_across_the_top": "the guest", "at_the_end": {"neighbours": {"Ru": {"count": 7, "shortest_Å": 2.23, "mean_Å": 2.53}, "Ta": {"count": 2, "shortest_Å": 2.67, "mean_Å": 2.72}}, "charge_e": -0.43, "volume_Å³": 13.4, "moment_μB": 0.0}, "jump_Å": 2.45, "neighbours_left_behind": 6, "other_atoms_that_moved_over_1_Å": ["Ru 1.8", "Ta 1.2"], "band": [[0.0, 0.0], [0.0, 0.24], [0.1, 1.18], [0.1, 1.5], [0.9], [1.6, 1.72], [2.5, 1.68]], "other_bands'_tops_eV": ["2.05", "2.05", "1.26 (to no well)", "2.20 (unfinished)", "2.29 (unfinished)", "2.67 (unfinished)"], "moved_with_spin": false, "rise_in_the_cell's_pressure_from_start_to_top_GPa": 1.37}}], "run_times": ["a search for paths on the learned potential PET-MAD-S 1.6 (101 atoms): 2,945 s on 16 vCPUs (Intel Xeon).", "r²SCAN relaxations and elastic bands in our DFT code, for a guest in a void, 15 runs (101 atoms): 42 to 123 s each on one H100.", "searches for saddles and their ends with a learned potential, and not DFT, 7 runs (101 atoms): 47 to 108 s each on one shared H100.", "searches for lower electronic states, and single points in r²SCAN, PBEsol and RPBE, in our DFT code, 8 runs (100 to 101 atoms): 56 to 154 s each on one H100.", "a search for paths on the learned potential PET-MAD-S 1.6, 2 runs (101 atoms): 1,355 to 1,978 s each on 4 vCPUs (AMD EPYC, Intel Xeon).", "r²SCAN relaxation of an element's crystal in our DFT code (4 atoms): 27 s on 8 vCPUs (AMD EPYC).", "PBEsol relaxation of an element's crystal in our DFT code (4 atoms): 21 s on 8 vCPUs (AMD EPYC).", "RPBE relaxation of an element's crystal in our DFT code (4 atoms): 36 s on 8 vCPUs (AMD EPYC).", "searches for lower electronic states, and single points in r²SCAN, PBEsol and RPBE, in our DFT code, 2 runs (100 atoms): 44 to 48 s each on one H200."]}